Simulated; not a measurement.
{"formula": "C9H12ClN", "space_group": "P-1", "property": "orbital make-up of the electronic states", "method": {"name": "r²SCAN+rVV10, with Löwdin's projections of the states", "program": "our DFT code", "known_error": "In our tests on 61 crystals, our DFT code and VASP agreed within 0.05 eV on a centre and 1 point on a share nine times in ten, but another choice of orbitals often changes a share by 10 to 60% of itself, and typically moves a centre by 0.1 eV, or by 0.3 for an early metal's d and 0.7 for a metal's p."}, "notes": ["Our DFT code projects the states on free atoms' orbitals, made orthogonal by Löwdin's method, and our own script averages over energy, so counts and shares are approximate.", "A shell's centre is the mean energy of the middle 80% of its filled states, over all its element's atoms, and its marks are the means around their 10% and 90% points. Its count includes its share of the bonds, so a formally empty shell has one too.", "Energies are from the valence-band top, and states are counted down to −12 eV. A shell may have gaps between its marks, so its centre is a mean and needn't be a level. Weight in a distant band can pull a mark far out, and the centre too.", "The shares of the highest filled and the lowest empty state are means over any states that are degenerate with them. Those within 0.3 eV can differ, since a flatter band nearby can outweigh that state.", "The rest of the states lies in shells that aren't named, such as most elements' outer s, or in no orbital, as between the atoms.", "The remaining notes are on the crystal's structure and ground state.", "In a crystal of molecules, the gap in r²SCAN+rVV10 was typically 35 to 45% narrower than by G₀W₀ in our tests."], "caution": "Some of these results are doubtful; see the notes after them.", "structure": {"cell": {"a": 6.861, "b": 7.418, "c": 9.335, "alpha": 87.4, "beta": 83.05, "gamma": 67.58}, "sites": [["C", "2i", 0.0019, 0.2215, 0.3529], ["C", "2i", 0.1628, 0.0831, 0.124], ["C", "2i", 0.1782, 0.6305, 0.5592], ["C", "2i", 0.1791, 0.0948, 0.414], ["C", "2i", 0.186, 0.6578, 0.8634], ["C", "2i", 0.3418, 0.9597, 0.1812], ["C", "2i", 0.3501, 0.965, 0.3288], ["C", "2i", 0.3741, 0.714, 0.8299], ["C", "2i", 0.4282, 0.4166, 0.1876], ["H", "2i", 0.1319, 0.6713, 0.9792], ["H", "2i", 0.1465, 0.6451, 0.4467], ["H", "2i", 0.1453, 0.0916, 0.0095], ["H", "2i", 0.1785, 0.1056, 0.5298], ["H", "2i", 0.1951, 0.4841, 0.5981], ["H", "2i", 0.2188, 0.508, 0.8316], ["H", "2i", 0.3276, 0.6473, 0.5685], ["H", "2i", 0.2926, 0.3745, 0.2055], ["H", "2i", 0.3402, 0.8698, 0.8236], ["H", "2i", 0.3918, 0.5724, 0.1843], ["H", "2i", 0.4738, 0.8621, 0.111], ["H", "2i", 0.4918, 0.8699, 0.3746], ["N", "2i", -0.0009, 0.2118, 0.2082], ["Cl", "2i", 0.1005, 0.2349, 0.7753]], "relaxed_in": "r²SCAN+rVV10", "starting_structure": "a measured one from the Crystallography Open Database"}, "values": {"filled_shells": {"C 2p": {"electrons_per_atom": 2.9, "centre_eV": -4.83, "lower_mark_eV": -8.8, "upper_mark_eV": -1.4}, "H 1s": {"electrons_per_atom": 0.7, "centre_eV": -5.39, "lower_mark_eV": -9.2, "upper_mark_eV": -3.0}, "N 2p": {"electrons_per_atom": 3.0, "centre_eV": -6.39, "lower_mark_eV": -11.3, "upper_mark_eV": -2.4}, "Cl 3p": {"electrons_per_atom": 5.7, "centre_eV": -0.18, "lower_mark_eV": -0.6, "upper_mark_eV": -0.1}}, "shares_within_0.3_eV_of_the_valence_band_top_percent": {"Cl 3p": 89, "C 2p": 8, "H 1s": 1, "the rest": 2}, "shares_within_0.3_eV_of_the_conduction_band_bottom_percent": {"C 2p": 72, "N 2p": 20, "H 1s": 3, "the rest": 4}, "shares_of_the_highest_filled_state_percent": {"Cl 3p": 79, "C 2p": 19, "H 1s": 1, "the rest": 1}, "shares_of_the_lowest_empty_state_percent": {"C 2p": 73, "N 2p": 20, "H 1s": 3, "the rest": 4}}, "ground_state": {"method": "r²SCAN+rVV10", "program": "our DFT code", "energy_above_hull_meV_per_atom": 194, "magnetic_order": "none"}, "notes_on_the_results": {"notes": ["What a shell has below the lowest energy that is counted, as in the 2s bands of N, O and F, is left out, so its count can be short. That limit may run through a band here, so the marks and centres of N 2p may depend on it."]}, "run_times": {"this_property": ["Our DFT code, r²SCAN+rVV10 single point with density of states (46 atoms, 48 k-points, 432-point k-mesh for the density of states): 57 s on 16 vCPUs (AMD EPYC)."]}}